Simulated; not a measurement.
{"formula": "Sr3FeTc2O9", "space_group": "P-3m1", "property": "Bader charges", "method": {"name": "r²SCAN+U (U = 2.5 eV on Fe), with Bader's analysis of the density", "program": "our DFT code", "known_error": "In our tests on over 100 crystals, our DFT code's and VASP's mean charges of an element differed by 0.01 e in the median, and by about 0.3 e at most, in perchlorates, where our DFT code's match a calculation with all the electrons."}, "notes": ["A Bader charge is not an oxidation state: in a salt it's usually smaller, and in an alloy it also counts how the atoms share the space.", "Our own script averages the atoms' charges, and gives any maximum of the density on a bond between two like atoms of a non-metal or metalloid to those atoms.", "Electrons between the atoms, as in an electride, count as an atom's unless the density has a maximum there.", "The remaining notes are on the crystal's structure and ground state.", "r²SCAN+U can choose the wrong magnetic order, or give one to a crystal that really has none."], "caution": "The crystal's structure or ground state is in some doubt; see the notes after the results.", "structure": {"cell": {"a": 5.572, "c": 6.827}, "sites": [["Sr", "1a", 0, 0, 0], ["Sr", "2d", "1/3", "2/3", 0.3398], ["Fe", "1b", 0, 0, 0.5], ["Tc", "2d", "1/3", "2/3", 0.8315], ["O", "3e", 0.5, 0, 0], ["O", "6i", 0.1685, 0.8315, 0.6691]], "relaxed_in": "r²SCAN+U (U = 2.5 eV on Fe)", "starting_structure": "a calculated one from the Alexandria database"}, "values": {"mean_charges_e": {"Sr": 1.64, "Fe": 1.92, "Tc": 2.22, "O": -1.25}, "mean_basin_volumes_Å3": {"Sr": 15.8, "Fe": 7.2, "Tc": 9.6, "O": 12.2}}, "ground_state": {"method": "r²SCAN+U", "program": "our DFT code", "energy_above_hull_meV_per_atom": 0, "magnetic_order": "antiferromagnetic"}, "notes_on_the_results": {"notes": ["The remaining notes are on the crystal's structure and ground state.", "The ground state's Fermi level lies about 0.2 eV below a gap of about 1.2 eV, with 2 holes between them for every 30 atoms.", "The crystal comes out as a metal with its U, which suits insulators: a U favours moments, and an order of charges or orbitals that would open a gap can be missed."]}, "run_times": {"this_property": ["Our DFT code, r²SCAN+U single point with Bader charges (30 atoms, 243 k-points, spin-polarised): 57 s on 16 vCPUs (Intel Xeon)."]}}